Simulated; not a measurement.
{"formula": "Ca3Se2S", "space_group": "Immm", "property": "dielectric response", "method": {"name": "r²SCAN perturbation theory for the field, and r²SCAN+rVV10 finite displacements for the vibrations, at 0 K", "program": "dft", "known_error": "In our tests against measurements, in r²SCAN, electronic permittivities of main-group and closed-shell compounds were typically 4% too high (65 crystals), and static ones under 20 were 4% off (85, mostly measured at room temperature)."}, "notes": ["The indices and the reflectance, at normal incidence, hold well below the gap and above the vibrations, and the polarisability is by Clausius and Mossotti's relation. A single permittivity is a mean over directions, and the single index and the reflectance follow from the mean electronic permittivity. The principal indices are listed lowest first, and the birefringence is their spread.", "Tensors have x along a and y in the plane of a and b, and a Born tensor is that of the atom at its site's listed position, with a row for each direction of the field. An element's sites are numbered in the structure's order.", "The listed frequencies are harmonic, at Γ and transverse, with each degenerate set given once. Stability away from Γ wasn't calculated.", "The remaining notes are on the crystal's structure and ground state.", "The gap in r²SCAN+rVV10 is typically 20 to 30% too narrow, by our tests."], "values": {"static_permittivity": 10.8, "electronic_permittivity": 4.95, "ionic_permittivity": 5.9, "refractive_index": 2.22, "principal_refractive_indices": [2.223, 2.224, 2.225], "birefringence": 0.002, "reflectance_below_the_gap": 0.144, "electronic_polarisability_Å3_per_formula_unit": 20.2, "static_permittivity_tensor": [[10.7, 0, 0], [0, 11.1, 0], [0, 0, 10.7]], "electronic_permittivity_tensor": [[4.95, 0, 0], [0, 4.94, 0], [0, 0, 4.95]], "born_charges_e": [{"site": "Ca1", "mean": 2.32, "tensor": [[2.35, 0, 0], [0, 2.23, 0], [0, 0, 2.38]]}, {"site": "Ca2", "mean": 2.33, "tensor": [[2.31, 0, 0], [0, 2.37, 0], [0, 0, 2.31]]}, {"site": "Se", "mean": -2.28, "tensor": [[-2.27, 0, 0], [0, -2.28, 0], [0, 0, -2.28]]}, {"site": "S", "mean": -2.43, "tensor": [[-2.44, 0, 0], [0, -2.41, 0], [0, 0, -2.44]]}], "infrared_active_frequencies_cm-1": [142, 142, 173, 189, 204, 211, 217, 219, 235], "permittivity_that_each_adds": [0.33, 0.29, 0.91, 0.32, 1.25, 0.46, 1.32, 0.45, 0.57], "other_optical_frequencies_cm-1": [115, 118, 151, 166, 215, 217], "highest_polar_longitudinal_frequency_cm-1": 309}, "structure": {"cell": {"a": 4.118, "b": 5.836, "c": 12.373}, "sites": [["Ca", "2a", 0, 0, 0], ["Ca", "4i", 0, 0, 0.3394], ["Se", "4j", 0.5, 0, 0.1677], ["S", "2d", 0.5, 0, 0.5]], "relaxed_in": "r²SCAN+rVV10", "starting_structure": "a calculated one from the Alexandria database"}, "ground_state": {"method": "r²SCAN+rVV10", "program": "dft", "energy_above_hull_meV_per_atom": 8, "magnetic_order": "none"}, "notes_on_the_results": {"notes": ["Of the 5.90 that the ions add to the mean permittivity, 1.32 comes from the vibration at 217 cm⁻¹ (kinetic energy 65% S and 33% Ca), 1.25 from that at 204 cm⁻¹ (74% S and 25% Ca) and 0.91 from that at 173 cm⁻¹ (49% Ca and 43% Se). The lowest vibration that adds 0.1 or more is at 142 cm⁻¹ (66% Ca, 22% Se and 11% S), and adds 0.33. The polar vibrations' mean frequency, weighted by what each adds and taken over inverse squares, is 193 cm⁻¹.", "The lowest optical vibration's kinetic energy is 73% Se and 27% Ca, and the highest one's 76% S and 23% Ca.", "The structure's symmetry forbids piezoelectricity."]}, "run_times": {"this_property": ["r²SCAN+rVV10 finite-difference Γ-point phonons with their ground state (6 atoms, 64 k-points): 19 s on 16 vCPUs (AMD EPYC).", "r²SCAN DFPT permittivity and Born charges with their ground state (6 atoms, 64 k-points, further k-points of its own for the field's response): 30 s on 4 vCPUs (AMD EPYC).", "Together these used 7.1 vCPU-minutes."]}}